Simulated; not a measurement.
{"formula": "HfZrCo4B4", "space_group": "P4/mmm", "property": "Bader charges", "method": {"name": "r²SCAN, with Bader's analysis of the density", "program": "our DFT code", "known_error": "In our tests on over 100 crystals, our DFT code's and VASP's mean charges of an element differed by 0.01 e in the median, and by about 0.3 e at most, in perchlorates, where our DFT code's match a calculation with all the electrons."}, "notes": ["A Bader charge is not an oxidation state: in a salt it's usually smaller, and in an alloy it also counts how the atoms share the space.", "Our own script averages the atoms' charges, and gives any maximum of the density on a bond between two like atoms of a non-metal or metalloid to those atoms.", "Electrons between the atoms, as in an electride, count as an atom's unless the density has a maximum there.", "The values leave out spin–orbit coupling.", "The remaining notes are on the crystal's structure and ground state.", "r²SCAN puts the magnetic metals Cr, Fe and Co too low in energy beside many of their compounds, so one that has been made can seem unstable, most of all where that element is among its competing phases."], "structure": {"cell": {"a": 3.449, "c": 8.497}, "sites": [["Hf", "1a", 0, 0, 0], ["Zr", "1d", 0.5, 0.5, 0.5], ["Co", "4i", 0, 0.5, 0.2484], ["B", "2g", 0, 0, 0.3798], ["B", "2h", 0.5, 0.5, 0.1163]], "relaxed_in": "r²SCAN", "starting_structure": "a calculated one, made by putting other elements into a structure from the Materials Project or the Crystallography Open Database and relaxing it with the learned potential PET-OMat"}, "values": {"mean_charges_e": {"Hf": 1.88, "Zr": 1.82, "Co": -0.26, "B": -0.67}, "mean_basin_volumes_Å3": {"Hf": 11.5, "Zr": 11.7, "Co": 10.5, "B": 9.0}}, "ground_state": {"method": "r²SCAN", "program": "our DFT code", "energy_above_hull_meV_per_atom": 19, "magnetic_order": "none"}, "run_times": {"this_property": ["Our DFT code, r²SCAN single point with Bader charges (10 atoms, 784 k-points): 28 s on 4 vCPUs (AMD EPYC)."]}}